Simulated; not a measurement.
{"formula": "MgZnSe2", "space_group": "I-42d", "property": "point defect", "of": {"defect": "Al on Mg's site"}, "method": {"name": "HSE06 supercell at one k-point, with the atoms held where r²SCAN+rVV10 left them after a search in PBEsol, and corrected for its size", "program": "VASP 6.6.1, with our DFT code for the band gap and the permittivities, and pydefect 0.10.1 for the correction", "known_error": "Twenty donors' levels were 0.13 eV from measured ones on average, but the eight deeper than 0.1 eV were 0.3 off and the worst 1.2."}, "notes": ["Charges from +1 to −1 were calculated, in a supercell of 48 atoms whose images lie 10.8 Å apart. There, at one mean-value k-point, away from Γ, VASP relaxed eleven defect structures with PBEsol, and then, with r²SCAN+rVV10, the best at each charge that the defect held. A relaxation stops, often at its first step in the second functional, once it is predicted to gain under 4 meV more in the first or 8 meV in the second, and that gain is counted. One that runs out of steps may have up to 50 meV left. The size correction (after Kumagai and Oba) uses a static permittivity of 7.8 to 7.9 by axis.", "Only the nearest neighbours are listed, so longer bonds may be left out.", "The remaining notes are on the crystal's structure and ground state.", "The gap in r²SCAN+rVV10 is typically 20 to 30% too narrow, by our tests."], "caution": "Some of these results are doubtful; see the notes after them.", "values": {"host_band_gap_eV": 3.06, "stable_charges": [1, 0], "transition_levels": [{"charges": "+1/0", "above_valence_band_eV": 3.02, "below_conduction_band_eV": 0.04, "kind": "shallow donor"}]}, "structure": {"cell": {"a": 5.8, "c": 11.514}, "sites": [["Mg", "4a", 0, 0, 0], ["Zn", "4b", 0, 0, 0.5], ["Se", "8d", 0.2657, 0.25, 0.125]], "relaxed_in": "r²SCAN+rVV10", "starting_structure": "a calculated one from the Alexandria database"}, "ground_state": {"method": "r²SCAN+rVV10", "program": "our DFT code", "energy_above_hull_meV_per_atom": 25, "magnetic_order": "none"}, "notes_on_the_results": {"notes": ["VASP then ran HSE06 on two of the defect's structures and on the perfect cell, with the atoms held. Those are the states that were stable in r²SCAN or might become so, and the hybrid hasn't tested any other charge. The valence-band top is the perfect cell's highest level, moved by r²SCAN's step from its k-point to the true top, and the gap of 3.1 eV is HSE06's by our DFT code.", "As the Fermi level rises through the gap, the defect's charge goes from +1 to 0. (+1/0) is shallow: no deeper state of its electron was found, and a hydrogen-like model with a calculated band mass of 0.18 free-electron masses binds it by roughly 0.04 eV. No negative state was found to be stable in the gap.", "Counting from the valence-band top, the study from r²SCAN+rVV10's energies, in the same gap, has (+1/0) shallow, about 0.04 eV from the conduction-band bottom by a hydrogen-like model.", "At a charge of +1, it has 4 Se at 2.42 Å, where Mg had 4 Se at 2.56 Å.", "A shallow level's depth isn't the hybrid's own, since the model takes its mass and permittivity from the study in r²SCAN. HSE06 often makes so wide a gap too narrow, by a few tenths of an eV or, in the widest, by over 2 eV, so levels may lie further from one edge or both than is given, and one just inside the true gap may be missed.", "Another form of this crystal is 1 meV per atom lower, so this one may be unstable to a distortion that this supercell can't hold."]}, "run_times": {"this_property": ["Our DFT code, r²SCAN single point, 2 runs (8 atoms): 7 s (75 k-points) and 12 s (200 k-points) on 4 vCPUs (AMD EPYC).", "Our DFT code, r²SCAN single point with band energies, 3 runs (8 atoms): from 9 s (75 k-points, bands at 3 k-points) to 16 s (75 k-points, bands at 49 k-points) on 4 vCPUs (AMD EPYC), summing to 34 s.", "Our DFT code, HSE06 single point (8 atoms, 75 k-points): 32 s on 16 vCPUs (AMD EPYC).", "Our DFT code, r²SCAN DFPT Γ-point phonons, permittivity and Born charges with their ground state (8 atoms, 75 k-points, further k-points of its own for the field's response): 28 s on 16 vCPUs (AMD EPYC).", "pydefect, finite-size charge corrections, 14 runs: 2 to 5 s each on 4 vCPUs, summing to 48 s.", "Its runs, timed or not, include those on the perfect crystal, and the semilocal search for the defect's structures."]}}